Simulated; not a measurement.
{"step": "Al(CH3)(Cp)* → Al(CH3)* + (Cp)*", "abbreviations": {"Cp": "cyclopentadienyl, C5H5"}, "face": "θ-CuAl₂(101)", "about": "Part of a network of reactions for the thermal atomic layer deposition of CuAl2 on itself. The slab was cut from the crystal at rev-vdW-DF2's lattice (a = 6.044, c = 4.870 Å), and is 6.3 Å thick, with its lowest 42% of atoms held and Al and Cu outermost. In rev-vdW-DF2 its surface energy is 20% above that of the lowest face that was tried, (001), at chemical potentials midway between those of the film's equilibria with its two neighbouring solids. In rev-vdW-DF2's tests of this slab with Cl, CO and an adatom, a finer k-mesh than the energies' moved an energy of adsorption by up to 0.03 eV (2.5%), a wider cell (where the site was the same) by 0.01 eV (1.1%), and more held layers by 0.11 eV (10.4%), where the percentages are of those energies' mean size. By rev-vdW-DF2's static energies this ending would take up more Al even at the film's Al-poor limit, so a lone fragment here binds to a face that would probably be partly covered. The film is taken to be this form of the crystal, though it may grow in another, or be amorphous.", "method": "Plane-wave PAW DFT in our DFT code. rev-vdW-DF2 made the structures and vibrations, from starts that learned potentials proposed, and r²SCAN+rVV10, optB88-vdW and RPBE are single points on those structures. optB88-vdW is close kin to rev-vdW-DF2, so their agreement shows little, and RPBE has no dispersion, so it binds large fragments too weakly. A star marks what is adsorbed. Each fragment is alone in its cell on a clean face, where a film that grows is crowded and rough. Energies are electronic, with no zero-point energy unless they say so. The slab is Al48Cu24, with its lowest 30 atoms held, in a cell of 1.41 nm² by 22.5 Å, with a dipole correction. Its k-mesh is 2×2 shifted for structures and 3×3 shifted for energies, which are extrapolated from a Gaussian smearing of 0.2 eV. Each energy had a search for lower electronic states. rev-vdW-DF2's also tested for a magnet, and the other methods have spin only where it found one. Wavenumbers are with the slab held still, so by the reduced mass the stretch of a bond to one of its atoms is too low, by up to about half where that atom is much the lighter. Reactants and products are each at their lowest found, and apart, from runs that aren't among those timed here. Atoms count as bonded within 1.22 times the sum of their covalent radii plus 0.1 Å, and hollows of different stacking aren't told apart.", "search": "The learned potential PET-MAD began 32 scans, and refined the lowest, which it also tried at 24 other places. Another learned potential climbed from 32 copies of the lowest tops. DFT tried 4 of the lowest paths, and a lower one may exist. Moves between sites and conformers are taken to be faster than the step. One calculator jumped between all these structures, which is the likely cause of any warning on its trajectory's energy.", "known_errors": ["Against 15 barriers of small molecules on Ru, Rh, Ir and NiAl, derived from measurements (three are those of functionals that match molecular beams, one of them RPBE), the mean absolute error was 0.41 eV (46% of the mean size) in rev-vdW-DF2, 0.50 (55%) in r²SCAN+rVV10, 0.35 (39%) in optB88-vdW and 0.16 (18%) in RPBE. On average rev-vdW-DF2 put the 7 from the gas 0.56 eV (77%) too low, the 5 splittings on the surface 0.29 eV (31%) too low and the 3 recombinations 0.28 eV (22%) too high. In rev-vdW-DF2, 29 differences between them of over 0.2 eV (0.87 on average) were 58% off, and 86% had the right sign. So rev-vdW-DF2 missed our pass mark (0.2 eV and 25%, with differences under 50% off and 85% right in sign). RPBE met it. Trends between faces are barely tested. No measured case had a halogen, a precursor or a large ligand, or was on Mo or a silicide.", "In all 26 whole reactions that were checked against tabulated enthalpies (of metal halides, carbonyls and RuO₄), all four methods put the way from the gaseous precursor to the film too far uphill, by a mean 1.6 to 1.9 eV a molecule (47% to 57% of the mean size). Their spread doesn't show this error, and how it's shared among the steps is unknown.", "A random 162 steps were searched again on PET-MAD alone, about three times as hard and from another seed. In rev-vdW-DF2 its top was over 0.1 eV lower (about 14% of a typical barrier) in 24, and that much higher in 11. Only 10 of the lower ones were converged saddles that lead to the products, and those were at most 0.5 eV lower.", "As a test of the program alone, VASP made r²SCAN+rVV10 single points on the same structures for 1099 steps of smaller fragments without spin. Its barriers differed from our DFT code's by a mean 0.004 eV (0.6% of their mean size), and by at most 0.03."], "outcome": "The top is a saddle that was converged on DFT's forces, with a negative curvature along its mode. DFT relaxations from its two sides gave the structures before and after it. Those could stop at 0.05 eV/Å, so either may be a shelf and no true minimum.", "top_above_the_reactants_eV": {"rev-vdW-DF2": 0.2, "r²SCAN+rVV10": 0.25, "optB88-vdW": 0.22, "RPBE": 0.16, "range": "0.09 eV, 43% of their mean size (0.05 eV without RPBE)"}, "reaction_energy_eV": {"rev-vdW-DF2": -0.06, "r²SCAN+rVV10": -0.13, "optB88-vdW": 0.02, "RPBE": -0.13, "range": "0.15 eV, of values near zero (0.15 eV without RPBE)", "signs": "too near zero to tell"}, "rates": {"about": "By transition-state theory, at kT/h over the highest in free energy of the top and the two sides, with no tunnelling, diffusion or count of equivalent paths. Where two fragments meet, a constant is per site, and is to be multiplied by both coverages. The adsorbate's atoms vibrate harmonically on a rigid slab, with imaginary modes and those under 50 cm⁻¹ raised to that, which understates the entropy of what is loosely bound.", "°C": [200, 300, 400], "forward": {"rev-vdW-DF2_zero_point_change_to_the_top_eV": -0.01, "rev-vdW-DF2_prefactor_over_the_top_at_300_°C_per_s": "2.6e+12", "log10_rate_constant_per_s": {"rev-vdW-DF2": [10.4, 10.7, 11.0], "r²SCAN+rVV10": [9.8, 10.3, 10.6], "optB88-vdW": [10.1, 10.5, 10.8], "RPBE": [10.8, 11.1, 11.3], "range": [1.0, 0.8, 0.7], "range_without_RPBE": [0.6, 0.4, 0.4]}}, "backward": {"rev-vdW-DF2_zero_point_change_to_the_top_eV": 0.0, "rev-vdW-DF2_prefactor_over_the_top_at_300_°C_per_s": "1.7e+12", "log10_rate_constant_per_s": {"rev-vdW-DF2": [9.5, 10.0, 10.3], "r²SCAN+rVV10": [8.2, 8.9, 9.4], "optB88-vdW": [10.1, 10.5, 10.8], "RPBE": [9.2, 9.7, 10.1], "range": [1.9, 1.6, 1.4], "range_without_RPBE": [1.9, 1.6, 1.4]}}}, "in_rev-vdW-DF2": {"apart": {"Al(CH3)(Cp)*": "Al to 1 Al and 1 Cu; C to 1 Al", "Al(CH3)*": "Al to 5 Al and 1 Cu", "(Cp)*": "C to 1 Al; C to 1 Cu"}, "along_the_path": {"before": {"eV_against_the_top_on_the_structures_mesh": -0.22, "parting_Al1–C14_Å": 2.23, "bonded": "Al to 1 Al and 1 Cu; C to 1 Al"}, "top": {"eV_against_the_top_on_the_structures_mesh": 0.0, "parting_Al1–C14_Å": 2.97, "bonded": "Al to 2 Al and 1 Cu; C to 1 Al (×2)"}, "after": {"eV_against_the_top_on_the_structures_mesh": -0.15, "parting_Al1–C14_Å": 3.83, "bonded": "Al to 5 Al and 1 Cu; C to 1 Al (×2)"}}, "at_the_top": {"bonds_to_the_slab_Å": {"Al1–Cu(s)": [2.34], "Al1–Al(s)": [2.76, 2.97], "C8–Al(s)": [2.23], "C10–Al(s)": [2.29]}, "own_bonds_Å": {"Al1–C2": 1.97, "C6–C8": 1.42, "C8–C10": 1.46, "C10–C12": 1.41, "C6–C14": 1.41, "C12–C14": 1.41}, "bader_charge_e": -0.06, "bader_charges_e": {"Al1": 1.34, "C2": -0.73, "C6": -0.08, "C8": -0.36, "C10": -0.29, "C12": -0.05, "C14": -0.11}, "work_function_eV": {"clean": 4.6, "with_it": 4.3}, "d_band_centre_of_the_bonded_atoms_when_clean_eV": -3.3, "largest_move_of_a_slab_atom_Å": 0.27, "wavenumbers_cm-1": "88i 47 60 63 73 110 115 124 146 159 214 252 553 592 617 625 646 714 747 766 814 819 835 877 974 1008 1050 1051 1109 1163 1236 1325 1346 1384 1395 1412 1432 2931 3009 3022 3068 3087 3112 3122 3133", "structure_Å": "Al1 0.00 0.00 1.31; C2 -1.08 -0.27 2.94; H3 -1.00 -1.30 3.31; H4 -0.76 0.42 3.73; H5 -2.14 -0.07 2.73; C6 2.25 -1.75 2.77; H7 1.41 -2.41 2.97; C8 3.46 -2.14 2.15; H9 3.81 -3.17 2.03; C10 4.33 -0.96 2.12; H11 5.39 -0.96 1.86; C12 3.61 0.10 2.69; H13 3.97 1.12 2.79; C14 2.34 -0.38 3.10; H15 1.59 0.20 3.63; Al(s) 0.57 -2.09 -0.72; Cu(s) 1.58 0.25 -0.39; Al(s) 0.22 2.39 -0.05; Al(s) 3.36 -1.34 0.07"}}, "run_times": ["a search for a fragment's poses with the learned potential PET-MAD (87 atoms): 1,265 s on 16 vCPUs (Intel Xeon).", "a search for a step's saddles with the learned potential PET-MAD (87 atoms): 1,051 s on 16 vCPUs (AMD EPYC).", "rev-vdW-DF2 search for a saddle and its ends in our DFT code, with the learned potential PET-MAD choosing the steps, 2 runs (87 atoms): 342 to 479 s each on 16 vCPUs (AMD EPYC).", "rev-vdW-DF2 relaxation of a slab in our DFT code (72 atoms): 53 s on 16 vCPUs (Intel Xeon).", "rev-vdW-DF2 single point on a slab in our DFT code, with a search for lower electronic states, 3 runs (72 to 87 atoms): 18 to 788 s each on 16 vCPUs (AMD EPYC, Intel Xeon).", "r²SCAN+rVV10 single point on a slab in our DFT code, with a search for lower electronic states, 2 runs (72 to 87 atoms): 118 to 152 s each on 16 vCPUs (AMD EPYC, Intel Xeon).", "optB88-vdW single point on a slab in our DFT code, with a search for lower electronic states, 2 runs (72 to 87 atoms): 28 to 104 s each on 16 vCPUs (AMD EPYC, Intel Xeon).", "RPBE single point on a slab in our DFT code, with a search for lower electronic states, 2 runs (72 to 87 atoms): 21 to 35 s each on 16 vCPUs (AMD EPYC).", "searches for saddles and their ends with a learned potential, and not DFT (87 atoms): 8 s on one shared H100.", "rev-vdW-DF2 force constants of an adsorbate by finite differences in our DFT code, 3 runs (87 atoms): 352 to 1,649 s each on 16 vCPUs (AMD EPYC, Intel Xeon)."]}